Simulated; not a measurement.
{"material": "amorphous Ti₀.₇Sn₀.₃O₂ on 4H-SiC", "family": "amorphous insulators on GaN and silicon carbide", "design": {"channel": "4H-SiC", "host": "Ti", "guest": "Sn", "share": 0.3, "nitrogen": 0}, "what": "one periodic stack of amorphous Ti₀.₇Sn₀.₃O₂ and 4H-SiC(0001), with two interfaces", "formula": "Sn10Ti23C120H24O78Si120", "method": "Quenched from the melt with the learned potential PET-MAD, and partly relaxed in r²SCAN with the channel's inner planes held. The barriers use this stack's line-up, HSE06 edges for the channel, and dielectric-dependent PBE0 edges for the vibrating glass. The channel is two mirrored halves, whose backs are capped with hydrogen and face each other across a gap.", "check_against_measurements": {"summary": "Barriers for holes were compared with 18 photoemission values from three groups, mostly of simple oxides on GaN. A change of insulator within one group's values was 0.63 eV off, against 1.03 eV for predicting no change, but among the metal oxides alone it was hardly better than predicting no change. Barriers for electrons failed the same check (1.6 eV off, no better than no change), and oxynitrides, the interface's own dipole and the other properties are unchecked.", "properties": {"barrier for holes": {"bar": "missed, with an error in a change of 0.63 eV, where 0.5 was allowed and predicting no change gives 1.03", "least_change_taken_as_resolved": "0.65 eV"}}, "failed": {"barrier for electrons": "an error in a change of 1.63 eV, against a bar of 0.50 and 1.60 for predicting no change"}}, "known_limit": "Against 12 measured cases on GaN and SiC, ten of this method's conduction edges were within about 0.8 eV, as often high as low. MgO's was about 3 eV too low, and that of an oxide of Al and Ti 1.5 eV too high. So a change in the barrier for electrons between insulators was no better than predicting none.", "caveats": ["By our own rule, a cell is partly crystallised if its cations' strongest Bragg peak is over half a perfect crystal's. Glassy ones have 0.15 to 0.4 of it, and some lie between.", "The hybrid's gaps of these glasses can miss those of real films by about 2 eV either way. Silica's is 9.9 eV against a measured 8.9 (Afanas'ev and Stesmans, 2000), and MgO's barriers on GaN are 2.3 eV for holes and 0.1 for electrons, against a measured 1.2 and 2.8 (Supardan and colleagues, 2019)."], "quench_ps": 13.8, "partly_crystallised": false, "strongest_bragg_peak_of_the_cations": 0.303, "barriers_ev": {"electrons": -0.801, "holes": 2.44}, "r2scan_gap_at_one_k_point_ev": 0.525, "largest_force_left_ev_angstrom": 0.538, "structure_from_learned_potential": {"lattice_angstrom": [[9.228, 5.328, 0.0], [-9.228, 5.328, 0.0], [0.0, 0.0, 45.449]], "sites_fractional": [["Si", 0.9975, 0.5013, 0.6036], ["Si", 0.166, 0.8377, 0.6043], ["Si", 0.0016, 0.0024, 0.6039], ["Si", 0.1656, 0.3372, 0.603], ["Si", 0.3348, 0.6699, 0.6037], ["Si", 0.3383, 0.1717, 0.6032], ["Si", 0.5001, 0.5027, 0.6021], ["Si", 0.6664, 0.8346, 0.6034], ["Si", 0.5006, 0.9994, 0.6045], ["Si", 0.6682, 0.338, 0.6027], ["Si", 0.8343, 0.6704, 0.6022], ["Si", 0.8362, 0.1702, 0.6033], ["C", 0.1667, 0.6692, 0.5902], ["C", 0.335, 0.0023, 0.5897], ["C", 0.1685, 0.1702, 0.5897], ["C", 0.3333, 0.5025, 0.5889], ["C", 0.5004, 0.8345, 0.5889], ["C", 0.5022, 0.3375, 0.5881], ["C", 0.667, 0.6688, 0.5886], ["C", 0.834, 0.0017, 0.5895], ["C", 0.6669, 0.1686, 0.59], ["C", 0.8341, 0.5034, 0.5885], ["C", 0.0005, 0.8362, 0.5886], ["C", 0.0005, 0.3369, 0.5884], ["Si", 0.1666, 0.6671, 0.5484], ["Si", 0.3336, 0.0001, 0.5483], ["Si", 0.1669, 0.1671, 0.5482], ["Si", 0.3331, 0.5004, 0.5477], ["Si", 0.4999, 0.8335, 0.5479], ["Si", 0.5004, 0.334, 0.5474], ["Si", 0.6667, 0.6671, 0.5476], ["Si", 0.8334, 0.0001, 0.5481], ["Si", 0.6664, 0.1667, 0.5483], ["Si", 0.8336, 0.5005, 0.5476], ["Si", 0.0002, 0.8339, 0.5478], ["Si", 0.0001, 0.3341, 0.5476], ["C", 0.1667, 0.5, 0.5338], ["C", 0.3333, 0.8333, 0.5338], ["C", 0.1667, 1.0, 0.5338], ["C", 0.3333, 0.3333, 0.5338], ["C", 0.5, 0.6667, 0.5338], ["C", 0.5, 0.1667, 0.5338], ["C", 0.6667, 0.5, 0.5338], ["C", 0.8333, 0.8333, 0.5338], ["C", 0.6667, 1.0, 0.5338], ["C", 0.8333, 0.3333, 0.5338], ["C", 0.0, 0.6667, 0.5338], ["C", 0.0, 0.1667, 0.5338], ["Si", 0.1667, 0.5, 0.4922], ["Si", 0.3333, 0.8333, 0.4922], ["Si", 0.1667, 1.0, 0.4922], ["Si", 0.3333, 0.3333, 0.4922], ["Si", 0.5, 0.6667, 0.4922], ["Si", 0.5, 0.1667, 0.4922], ["Si", 0.6667, 0.5, 0.4922], ["Si", 0.8333, 0.8333, 0.4922], ["Si", 0.6667, 1.0, 0.4922], ["Si", 0.8333, 0.3333, 0.4922], ["Si", 0.0, 0.6667, 0.4922], ["Si", 0.0, 0.1667, 0.4922], ["C", 0.1667, 0.6667, 0.4783], ["C", 0.3333, 0.0, 0.4783], ["C", 0.1667, 0.1667, 0.4783], ["C", 0.3333, 0.5, 0.4783], ["C", 0.5, 0.8333, 0.4783], ["C", 0.5, 0.3333, 0.4783], ["C", 0.6667, 0.6667, 0.4783], ["C", 0.8333, 0.0, 0.4783], ["C", 0.6667, 0.1667, 0.4783], ["C", 0.8333, 0.5, 0.4783], ["C", 0.0, 0.8333, 0.4783], ["C", 0.0, 0.3333, 0.4783], ["Si", 0.1667, 0.6667, 0.4368], ["Si", 0.3333, 0.0, 0.4368], ["Si", 0.1667, 0.1667, 0.4368], ["Si", 0.3333, 0.5, 0.4368], ["Si", 0.5, 0.8333, 0.4368], ["Si", 0.5, 0.3333, 0.4368], ["Si", 0.6667, 0.6667, 0.4368], ["Si", 0.8333, 0.0, 0.4368], ["Si", 0.6667, 0.1667, 0.4368], ["Si", 0.8333, 0.5, 0.4368], ["Si", 0.0, 0.8333, 0.4368], ["Si", 0.0, 0.3333, 0.4368], ["C", 1.0, 0.5, 0.423], ["C", 0.1667, 0.8333, 0.423], ["C", 0.0, 0.0, 0.423], ["C", 0.1667, 0.3333, 0.423], ["C", 0.3333, 0.6667, 0.423], ["C", 0.3333, 0.1667, 0.423], ["C", 0.5, 0.5, 0.423], ["C", 0.6667, 0.8333, 0.423], ["C", 0.5, 1.0, 0.423], ["C", 0.6667, 0.3333, 0.423], ["C", 0.8333, 0.6667, 0.423], ["C", 0.8333, 0.1667, 0.423], ["Si", 1.0, 0.5, 0.3814], ["Si", 0.1667, 0.8333, 0.3814], ["Si", 0.0, 0.0, 0.3814], ["Si", 0.1667, 0.3333, 0.3814], ["Si", 0.3333, 0.6667, 0.3814], ["Si", 0.3333, 0.1667, 0.3814], ["Si", 0.5, 0.5, 0.3814], ["Si", 0.6667, 0.8333, 0.3814], ["Si", 0.5, 1.0, 0.3814], ["Si", 0.6667, 0.3333, 0.3814], ["Si", 0.8333, 0.6667, 0.3814], ["Si", 0.8333, 0.1667, 0.3814], ["C", 0.1667, 0.6667, 0.3675], ["C", 0.3333, 0.0, 0.3675], ["C", 0.1667, 0.1667, 0.3675], ["C", 0.3333, 0.5, 0.3675], ["C", 0.5, 0.8333, 0.3675], ["C", 0.5, 0.3333, 0.3675], ["C", 0.6667, 0.6667, 0.3675], ["C", 0.8333, 0.0, 0.3675], ["C", 0.6667, 0.1667, 0.3675], ["C", 0.8333, 0.5, 0.3675], ["C", 0.0, 0.8333, 0.3675], ["C", 0.0, 0.3333, 0.3675], ["H", 0.1667, 0.6667, 0.3439], ["H", 0.3333, 0.0, 0.3439], ["H", 0.1667, 0.1667, 0.3439], ["H", 0.3333, 0.5, 0.3439], ["H", 0.5, 0.8333, 0.3439], ["H", 0.5, 0.3333, 0.3439], ["H", 0.6667, 0.6667, 0.3439], ["H", 0.8333, 0.0, 0.3439], ["H", 0.6667, 0.1667, 0.3439], ["H", 0.8333, 0.5, 0.3439], ["H", 0.0, 0.8333, 0.3439], ["H", 0.0, 0.3333, 0.3439], ["Si", 0.9968, 0.4992, 0.9991], ["Si", 0.1672, 0.8355, 0.0008], ["Si", 0.9981, 0.0012, 0.0002], ["Si", 0.1662, 0.3369, 0.9996], ["Si", 0.3344, 0.665, 0.9995], ["Si", 0.3362, 0.166, 0.0003], ["Si", 0.496, 0.496, 0.9995], ["Si", 0.664, 0.8342, 0.9991], ["Si", 0.4963, 0.9959, 0.9999], ["Si", 0.6667, 0.3358, 0.9993], ["Si", 0.8331, 0.6655, 0.0006], ["Si", 0.837, 0.1703, 0.998], ["C", 0.1662, 0.6664, 0.0128], ["C", 0.333, 0.9995, 0.0149], ["C", 0.1677, 0.1684, 0.0129], ["C", 0.3333, 0.4998, 0.0143], ["C", 0.4984, 0.8323, 0.0144], ["C", 0.5003, 0.3333, 0.0144], ["C", 0.6648, 0.6657, 0.0128], ["C", 0.8316, 0.0011, 0.0134], ["C", 0.6658, 0.1663, 0.0121], ["C", 0.8325, 0.4998, 0.0144], ["C", 0.9992, 0.8338, 0.0143], ["C", 0.9999, 0.3352, 0.0141], ["Si", 0.1666, 0.6663, 0.0548], ["Si", 0.3335, 0.9999, 0.0557], ["Si", 0.1669, 0.1673, 0.0548], ["Si", 0.3334, 0.5, 0.0553], ["Si", 0.4997, 0.8331, 0.0553], ["Si", 0.5002, 0.3335, 0.0553], ["Si", 0.6661, 0.6665, 0.0548], ["Si", 0.8328, 0.0004, 0.0548], ["Si", 0.6667, 0.1666, 0.0544], ["Si", 0.8332, 0.4997, 0.0554], ["Si", 0.9998, 0.8334, 0.0554], ["Si", 0.9999, 0.3336, 0.055], ["C", 0.1667, 0.5, 0.0691], ["C", 0.3333, 0.8333, 0.0691], ["C", 0.1667, 1.0, 0.0691], ["C", 0.3333, 0.3333, 0.0691], ["C", 0.5, 0.6667, 0.0691], ["C", 0.5, 0.1667, 0.0691], ["C", 0.6667, 0.5, 0.0691], ["C", 0.8333, 0.8333, 0.0691], ["C", 0.6667, 1.0, 0.0691], ["C", 0.8333, 0.3333, 0.0691], ["C", 0.0, 0.6667, 0.0691], ["C", 0.0, 0.1667, 0.0691], ["Si", 0.1667, 0.5, 0.1108], ["Si", 0.3333, 0.8333, 0.1108], ["Si", 0.1667, 1.0, 0.1108], ["Si", 0.3333, 0.3333, 0.1108], ["Si", 0.5, 0.6667, 0.1108], ["Si", 0.5, 0.1667, 0.1108], ["Si", 0.6667, 0.5, 0.1108], ["Si", 0.8333, 0.8333, 0.1108], ["Si", 0.6667, 1.0, 0.1108], ["Si", 0.8333, 0.3333, 0.1108], ["Si", 0.0, 0.6667, 0.1108], ["Si", 0.0, 0.1667, 0.1108], ["C", 0.1667, 0.6667, 0.1247], ["C", 0.3333, 0.0, 0.1247], ["C", 0.1667, 0.1667, 0.1247], ["C", 0.3333, 0.5, 0.1247], ["C", 0.5, 0.8333, 0.1247], ["C", 0.5, 0.3333, 0.1247], ["C", 0.6667, 0.6667, 0.1247], ["C", 0.8333, 0.0, 0.1247], ["C", 0.6667, 0.1667, 0.1247], ["C", 0.8333, 0.5, 0.1247], ["C", 0.0, 0.8333, 0.1247], ["C", 0.0, 0.3333, 0.1247], ["Si", 0.1667, 0.6667, 0.1662], ["Si", 0.3333, 0.0, 0.1662], ["Si", 0.1667, 0.1667, 0.1662], ["Si", 0.3333, 0.5, 0.1662], ["Si", 0.5, 0.8333, 0.1662], ["Si", 0.5, 0.3333, 0.1662], ["Si", 0.6667, 0.6667, 0.1662], ["Si", 0.8333, 0.0, 0.1662], ["Si", 0.6667, 0.1667, 0.1662], ["Si", 0.8333, 0.5, 0.1662], ["Si", 0.0, 0.8333, 0.1662], ["Si", 0.0, 0.3333, 0.1662], ["C", 1.0, 0.5, 0.1799], ["C", 0.1667, 0.8333, 0.1799], ["C", 0.0, 0.0, 0.1799], ["C", 0.1667, 0.3333, 0.1799], ["C", 0.3333, 0.6667, 0.1799], ["C", 0.3333, 0.1667, 0.1799], ["C", 0.5, 0.5, 0.1799], ["C", 0.6667, 0.8333, 0.1799], ["C", 0.5, 1.0, 0.1799], ["C", 0.6667, 0.3333, 0.1799], ["C", 0.8333, 0.6667, 0.1799], ["C", 0.8333, 0.1667, 0.1799], ["Si", 1.0, 0.5, 0.2216], ["Si", 0.1667, 0.8333, 0.2216], ["Si", 0.0, 0.0, 0.2216], ["Si", 0.1667, 0.3333, 0.2216], ["Si", 0.3333, 0.6667, 0.2216], ["Si", 0.3333, 0.1667, 0.2216], ["Si", 0.5, 0.5, 0.2216], ["Si", 0.6667, 0.8333, 0.2216], ["Si", 0.5, 1.0, 0.2216], ["Si", 0.6667, 0.3333, 0.2216], ["Si", 0.8333, 0.6667, 0.2216], ["Si", 0.8333, 0.1667, 0.2216], ["C", 0.1667, 0.6667, 0.2355], ["C", 0.3333, 0.0, 0.2355], ["C", 0.1667, 0.1667, 0.2355], ["C", 0.3333, 0.5, 0.2355], ["C", 0.5, 0.8333, 0.2355], ["C", 0.5, 0.3333, 0.2355], ["C", 0.6667, 0.6667, 0.2355], ["C", 0.8333, 0.0, 0.2355], ["C", 0.6667, 0.1667, 0.2355], ["C", 0.8333, 0.5, 0.2355], ["C", 0.0, 0.8333, 0.2355], ["C", 0.0, 0.3333, 0.2355], ["H", 0.1667, 0.6667, 0.259], ["H", 0.3333, 0.0, 0.259], ["H", 0.1667, 0.1667, 0.259], ["H", 0.3333, 0.5, 0.259], ["H", 0.5, 0.8333, 0.259], ["H", 0.5, 0.3333, 0.259], ["H", 0.6667, 0.6667, 0.259], ["H", 0.8333, 0.0, 0.259], ["H", 0.6667, 0.1667, 0.259], ["H", 0.8333, 0.5, 0.259], ["H", 0.0, 0.8333, 0.259], ["H", 0.0, 0.3333, 0.259], ["O", 0.1673, 0.3563, 0.9641], ["O", 0.6743, 0.8582, 0.8131], ["O", 0.6691, 0.3549, 0.6383], ["O", 0.1601, 0.8459, 0.6394], ["Ti", 0.9825, 0.8239, 0.8774], ["O", 0.4962, 0.5041, 0.6383], ["O", 0.1346, 0.7768, 0.7449], ["O", 0.8362, 0.4702, 0.842], ["Ti", 0.5046, 0.3417, 0.9365], ["Ti", 0.6567, 0.5584, 0.7568], ["Ti", 0.2951, 0.1497, 0.887], ["O", 0.3621, 0.0304, 0.8667], ["O", 0.288, 0.2806, 0.7965], ["Sn", 0.0074, 0.3638, 0.8024], ["Ti", 0.376, 0.0324, 0.7854], ["O", 0.3521, 0.8547, 0.9137], ["O", 0.832, 0.8226, 0.6861], ["O", 0.6602, 0.8222, 0.6389], ["Ti", 0.3191, 0.8524, 0.8725], ["O", 0.4078, 0.7935, 0.8459], ["O", 0.7937, 0.5421, 0.738], ["O", 0.6491, 0.835, 0.9637], ["O", 0.3479, 0.333, 0.9153], ["O", 0.0252, 0.4926, 0.7328], ["Ti", 0.0536, 0.3255, 0.7285], ["O", 0.8781, 0.8681, 0.9077], ["O", 0.891, 0.2111, 0.7472], ["O", 0.4765, 0.473, 0.9638], ["O", 0.3171, 0.2514, 0.8556], ["O", 0.4722, 0.9724, 0.9641], ["O", 0.8457, 0.6663, 0.9646], ["O", 0.1474, 0.4172, 0.7702], ["Ti", 0.8326, 0.5006, 0.9327], ["O", 0.1615, 0.3542, 0.6387], ["O", 0.5104, 0.6857, 0.6844], ["O", 0.3479, 0.0687, 0.7449], ["O", 0.8561, 0.1832, 0.6383], ["O", 0.3468, 0.6601, 0.9639], ["O", 0.4196, 0.6016, 0.7913], ["Ti", 0.3202, 0.4162, 0.7723], ["O", 0.1505, 0.4577, 0.6898], ["O", 0.1763, 0.9994, 0.6978], ["Sn", 0.7111, 0.3572, 0.8092], ["Sn", 0.7053, 0.1844, 0.7213], ["O", 0.6744, 0.5165, 0.6802], ["O", 0.859, 0.1892, 0.9629], ["O", 0.094, 0.0148, 0.8655], ["Ti", 0.8512, 0.5159, 0.6688], ["O", 0.5041, 0.9838, 0.6397], ["O", 0.1132, 0.559, 0.8215], ["O", 0.1782, 0.9789, 0.9159], ["Ti", 0.3441, 0.0003, 0.9374], ["O", 0.981, 0.4931, 0.9634], ["O", 0.8641, 0.7429, 0.8473], ["Ti", 0.9727, 0.5927, 0.753], ["O", 0.6308, 0.9645, 0.9141], ["O", 0.8348, 0.6764, 0.6382], ["O", 0.8842, 0.4349, 0.7823], ["Ti", 0.8276, 0.0566, 0.8259], ["O", 0.3423, 0.6715, 0.6395], ["Sn", 0.3264, 0.5112, 0.6666], ["Ti", 0.0013, 0.6335, 0.831], ["O", 0.6518, 0.0091, 0.6921], ["O", 0.7918, 0.2059, 0.8138], ["O", 0.7994, 0.0223, 0.8626], ["O", 0.7354, 0.7475, 0.7633], ["O", 0.1973, 0.27, 0.738], ["O", 0.3644, 0.3598, 0.6841], ["Ti", 0.9998, 0.34, 0.9357], ["O", 0.3581, 0.1611, 0.9649], ["O", 0.6702, 0.5198, 0.7965], ["O", 0.1163, 0.7606, 0.8625], ["O", 0.9917, 0.9958, 0.9646], ["O", 0.3664, 0.1931, 0.6381], ["Ti", 0.9808, 0.3114, 0.6669], ["O", 0.6599, 0.4636, 0.9156], ["O", 0.9504, 0.9857, 0.8086], ["O", 0.5262, 0.2002, 0.7971], ["Sn", 0.3359, 0.2264, 0.7186], ["O", 0.9865, 0.6772, 0.6857], ["Ti", 0.5118, 0.8763, 0.6722], ["O", 0.6684, 0.356, 0.9636], ["Sn", 0.0237, 0.8684, 0.6671], ["O", 0.841, 0.3541, 0.6868], ["O", 0.9768, 0.4909, 0.6391], ["O", 0.1716, 0.48, 0.9168], ["Sn", 0.9966, 0.843, 0.9414], ["O", 0.1704, 0.8532, 0.9647], ["Ti", 0.2522, 0.9016, 0.7188], ["Ti", 0.5029, 0.8145, 0.9368], ["O", 0.0092, 0.0048, 0.6392], ["O", 0.8705, 0.3769, 0.9147], ["Sn", 0.1598, 0.1275, 0.8256], ["O", 0.9671, 0.7054, 0.7962], ["O", 0.4527, 0.1642, 0.9148], ["O", 0.4681, 0.4211, 0.7451], ["O", 0.4274, 0.8912, 0.7876], ["Sn", 0.8271, 0.0226, 0.9057], ["Ti", 0.4711, 0.7734, 0.8092], ["Ti", 0.6793, 0.694, 0.6679], ["O", 0.0006, 0.2021, 0.9118], ["Sn", 0.8176, 0.7702, 0.804], ["O", 0.0346, 0.2269, 0.8282], ["Ti", 0.5085, 0.3295, 0.6635], ["Ti", 0.3233, 0.4896, 0.9337], ["O", 0.4683, 0.6566, 0.9165], ["O", 0.3597, 0.8516, 0.6968], ["O", 0.9567, 0.6823, 0.912], ["O", 0.2278, 0.9981, 0.8077], ["O", 0.4915, 0.2181, 0.6948], ["O", 0.9722, 0.1959, 0.6949]]}, "structure_after_r2scan": {"lattice_angstrom": [[9.228, 5.328, 0.0], [-9.228, 5.328, 0.0], [0.0, 0.0, 45.449]], "sites_fractional": [["Si", 0.0002, 0.5034, 0.6032], ["Si", 0.1668, 0.8394, 0.6038], ["Si", 0.0024, 0.0051, 0.6028], ["Si", 0.1669, 0.3366, 0.6022], ["Si", 0.3354, 0.6687, 0.604], ["Si", 0.3419, 0.1717, 0.6036], ["Si", 0.5014, 0.5015, 0.6022], ["Si", 0.6669, 0.8338, 0.6031], ["Si", 0.4988, 0.9965, 0.6042], ["Si", 0.6698, 0.3384, 0.6022], ["Si", 0.8364, 0.6711, 0.6019], ["Si", 0.836, 0.1707, 0.6027], ["C", 0.1685, 0.6705, 0.5907], ["C", 0.3355, 0.0021, 0.5898], ["C", 0.1714, 0.1708, 0.59], ["C", 0.3346, 0.5024, 0.5894], ["C", 0.5007, 0.8331, 0.5892], ["C", 0.5034, 0.3373, 0.5884], ["C", 0.6681, 0.668, 0.5891], ["C", 0.8337, 0.0021, 0.5896], ["C", 0.666, 0.1673, 0.5904], ["C", 0.836, 0.5039, 0.5888], ["C", 0.001, 0.8373, 0.5887], ["C", 0.0015, 0.3374, 0.5886], ["Si", 0.1672, 0.6675, 0.5483], ["Si", 0.3339, 0.0004, 0.5481], ["Si", 0.168, 0.1674, 0.5479], ["Si", 0.3337, 0.5006, 0.5477], ["Si", 0.4999, 0.8332, 0.5478], ["Si", 0.5005, 0.334, 0.5473], ["Si", 0.667, 0.6669, 0.5475], ["Si", 0.8332, 0.0002, 0.5478], ["Si", 0.6661, 0.1663, 0.5481], ["Si", 0.834, 0.5008, 0.5474], ["Si", 0.0003, 0.8341, 0.5475], ["Si", 0.0004, 0.3343, 0.5474], ["C", 0.1667, 0.5, 0.5338], ["C", 0.3333, 0.8333, 0.5338], ["C", 0.1667, 1.0, 0.5338], ["C", 0.3333, 0.3333, 0.5338], ["C", 0.5, 0.6667, 0.5338], ["C", 0.5, 0.1667, 0.5338], ["C", 0.6667, 0.5, 0.5338], ["C", 0.8333, 0.8333, 0.5338], ["C", 0.6667, 1.0, 0.5338], ["C", 0.8333, 0.3333, 0.5338], ["C", 0.0, 0.6667, 0.5338], ["C", 0.0, 0.1667, 0.5338], ["Si", 0.1667, 0.5, 0.4922], ["Si", 0.3333, 0.8333, 0.4922], ["Si", 0.1667, 1.0, 0.4922], ["Si", 0.3333, 0.3333, 0.4922], ["Si", 0.5, 0.6667, 0.4922], ["Si", 0.5, 0.1667, 0.4922], ["Si", 0.6667, 0.5, 0.4922], ["Si", 0.8333, 0.8333, 0.4922], ["Si", 0.6667, 1.0, 0.4922], ["Si", 0.8333, 0.3333, 0.4922], ["Si", 0.0, 0.6667, 0.4922], ["Si", 0.0, 0.1667, 0.4922], ["C", 0.1667, 0.6667, 0.4783], ["C", 0.3333, 0.0, 0.4783], ["C", 0.1667, 0.1667, 0.4783], ["C", 0.3333, 0.5, 0.4783], ["C", 0.5, 0.8333, 0.4783], ["C", 0.5, 0.3333, 0.4783], ["C", 0.6667, 0.6667, 0.4783], ["C", 0.8333, 0.0, 0.4783], ["C", 0.6667, 0.1667, 0.4783], ["C", 0.8333, 0.5, 0.4783], ["C", 0.0, 0.8333, 0.4783], ["C", 0.0, 0.3333, 0.4783], ["Si", 0.1667, 0.6667, 0.4368], ["Si", 0.3333, 0.0, 0.4368], ["Si", 0.1667, 0.1667, 0.4368], ["Si", 0.3333, 0.5, 0.4368], ["Si", 0.5, 0.8333, 0.4368], ["Si", 0.5, 0.3333, 0.4368], ["Si", 0.6667, 0.6667, 0.4368], ["Si", 0.8333, 0.0, 0.4368], ["Si", 0.6667, 0.1667, 0.4368], ["Si", 0.8333, 0.5, 0.4368], ["Si", 0.0, 0.8333, 0.4368], ["Si", 0.0, 0.3333, 0.4368], ["C", 1.0, 0.5, 0.423], ["C", 0.1667, 0.8333, 0.423], ["C", 0.0, 0.0, 0.423], ["C", 0.1667, 0.3333, 0.423], ["C", 0.3333, 0.6667, 0.423], ["C", 0.3333, 0.1667, 0.423], ["C", 0.5, 0.5, 0.423], ["C", 0.6667, 0.8333, 0.423], ["C", 0.5, 1.0, 0.423], ["C", 0.6667, 0.3333, 0.423], ["C", 0.8333, 0.6667, 0.423], ["C", 0.8333, 0.1667, 0.423], ["Si", 1.0, 0.5, 0.3814], ["Si", 0.1667, 0.8333, 0.3814], ["Si", 0.0, 0.0, 0.3814], ["Si", 0.1667, 0.3333, 0.3814], ["Si", 0.3333, 0.6667, 0.3814], ["Si", 0.3333, 0.1667, 0.3814], ["Si", 0.5, 0.5, 0.3814], ["Si", 0.6667, 0.8333, 0.3814], ["Si", 0.5, 1.0, 0.3814], ["Si", 0.6667, 0.3333, 0.3814], ["Si", 0.8333, 0.6667, 0.3814], ["Si", 0.8333, 0.1667, 0.3814], ["C", 0.1667, 0.6667, 0.3675], ["C", 0.3333, 0.0, 0.3675], ["C", 0.1667, 0.1667, 0.3675], ["C", 0.3333, 0.5, 0.3675], ["C", 0.5, 0.8333, 0.3675], ["C", 0.5, 0.3333, 0.3675], ["C", 0.6667, 0.6667, 0.3675], ["C", 0.8333, 0.0, 0.3675], ["C", 0.6667, 0.1667, 0.3675], ["C", 0.8333, 0.5, 0.3675], ["C", 0.0, 0.8333, 0.3675], ["C", 0.0, 0.3333, 0.3675], ["H", 0.1667, 0.6667, 0.3439], ["H", 0.3333, 0.0, 0.3439], ["H", 0.1667, 0.1667, 0.3439], ["H", 0.3333, 0.5, 0.3439], ["H", 0.5, 0.8333, 0.3439], ["H", 0.5, 0.3333, 0.3439], ["H", 0.6667, 0.6667, 0.3439], ["H", 0.8333, 0.0, 0.3439], ["H", 0.6667, 0.1667, 0.3439], ["H", 0.8333, 0.5, 0.3439], ["H", 0.0, 0.8333, 0.3439], ["H", 0.0, 0.3333, 0.3439], ["Si", 0.9955, 0.4958, 0.9995], ["Si", 0.1667, 0.8325, 0.0012], ["Si", 0.9965, 0.9978, 0.0001], ["Si", 0.165, 0.3337, 0.9998], ["Si", 0.3332, 0.6618, 0.9998], ["Si", 0.3357, 0.1627, 0.0004], ["Si", 0.4945, 0.4923, 0.9995], ["Si", 0.6634, 0.8314, 0.9991], ["Si", 0.4957, 0.993, 0.0004], ["Si", 0.6655, 0.3329, 0.9998], ["Si", 0.8321, 0.6624, 0.0008], ["Si", 0.8355, 0.1662, 0.9982], ["C", 0.1653, 0.6635, 0.0127], ["C", 0.3325, 0.9967, 0.0149], ["C", 0.1668, 0.1653, 0.0125], ["C", 0.3322, 0.4968, 0.0142], ["C", 0.4979, 0.8293, 0.0142], ["C", 0.4993, 0.3305, 0.0143], ["C", 0.6637, 0.6629, 0.0124], ["C", 0.8307, 0.9982, 0.0133], ["C", 0.6653, 0.1637, 0.0119], ["C", 0.8315, 0.497, 0.0144], ["C", 0.9985, 0.8313, 0.0141], ["C", 0.9985, 0.3318, 0.0139], ["Si", 0.1664, 0.6658, 0.055], ["Si", 0.3333, 0.9995, 0.0558], ["Si", 0.1668, 0.1667, 0.0548], ["Si", 0.3332, 0.4995, 0.0554], ["Si", 0.4997, 0.8326, 0.0554], ["Si", 0.4999, 0.333, 0.0555], ["Si", 0.6658, 0.6659, 0.0548], ["Si", 0.8326, 0.9999, 0.0549], ["Si", 0.6667, 0.1661, 0.0546], ["Si", 0.8329, 0.4992, 0.0555], ["Si", 0.9997, 0.833, 0.0555], ["Si", 0.9996, 0.333, 0.0552], ["C", 0.1667, 0.5, 0.0691], ["C", 0.3333, 0.8333, 0.0691], ["C", 0.1667, 1.0, 0.0691], ["C", 0.3333, 0.3333, 0.0691], ["C", 0.5, 0.6667, 0.0691], ["C", 0.5, 0.1667, 0.0691], ["C", 0.6667, 0.5, 0.0691], ["C", 0.8333, 0.8333, 0.0691], ["C", 0.6667, 1.0, 0.0691], ["C", 0.8333, 0.3333, 0.0691], ["C", 0.0, 0.6667, 0.0691], ["C", 0.0, 0.1667, 0.0691], ["Si", 0.1667, 0.5, 0.1108], ["Si", 0.3333, 0.8333, 0.1108], ["Si", 0.1667, 1.0, 0.1108], ["Si", 0.3333, 0.3333, 0.1108], ["Si", 0.5, 0.6667, 0.1108], ["Si", 0.5, 0.1667, 0.1108], ["Si", 0.6667, 0.5, 0.1108], ["Si", 0.8333, 0.8333, 0.1108], ["Si", 0.6667, 1.0, 0.1108], ["Si", 0.8333, 0.3333, 0.1108], ["Si", 0.0, 0.6667, 0.1108], ["Si", 0.0, 0.1667, 0.1108], ["C", 0.1667, 0.6667, 0.1247], ["C", 0.3333, 0.0, 0.1247], ["C", 0.1667, 0.1667, 0.1247], ["C", 0.3333, 0.5, 0.1247], ["C", 0.5, 0.8333, 0.1247], ["C", 0.5, 0.3333, 0.1247], ["C", 0.6667, 0.6667, 0.1247], ["C", 0.8333, 0.0, 0.1247], ["C", 0.6667, 0.1667, 0.1247], ["C", 0.8333, 0.5, 0.1247], ["C", 0.0, 0.8333, 0.1247], ["C", 0.0, 0.3333, 0.1247], ["Si", 0.1667, 0.6667, 0.1662], ["Si", 0.3333, 0.0, 0.1662], ["Si", 0.1667, 0.1667, 0.1662], ["Si", 0.3333, 0.5, 0.1662], ["Si", 0.5, 0.8333, 0.1662], ["Si", 0.5, 0.3333, 0.1662], ["Si", 0.6667, 0.6667, 0.1662], ["Si", 0.8333, 0.0, 0.1662], ["Si", 0.6667, 0.1667, 0.1662], ["Si", 0.8333, 0.5, 0.1662], ["Si", 0.0, 0.8333, 0.1662], ["Si", 0.0, 0.3333, 0.1662], ["C", 1.0, 0.5, 0.1799], ["C", 0.1667, 0.8333, 0.1799], ["C", 0.0, 0.0, 0.1799], ["C", 0.1667, 0.3333, 0.1799], ["C", 0.3333, 0.6667, 0.1799], ["C", 0.3333, 0.1667, 0.1799], ["C", 0.5, 0.5, 0.1799], ["C", 0.6667, 0.8333, 0.1799], ["C", 0.5, 1.0, 0.1799], ["C", 0.6667, 0.3333, 0.1799], ["C", 0.8333, 0.6667, 0.1799], ["C", 0.8333, 0.1667, 0.1799], ["Si", 1.0, 0.5, 0.2216], ["Si", 0.1667, 0.8333, 0.2216], ["Si", 0.0, 0.0, 0.2216], ["Si", 0.1667, 0.3333, 0.2216], ["Si", 0.3333, 0.6667, 0.2216], ["Si", 0.3333, 0.1667, 0.2216], ["Si", 0.5, 0.5, 0.2216], ["Si", 0.6667, 0.8333, 0.2216], ["Si", 0.5, 1.0, 0.2216], ["Si", 0.6667, 0.3333, 0.2216], ["Si", 0.8333, 0.6667, 0.2216], ["Si", 0.8333, 0.1667, 0.2216], ["C", 0.1667, 0.6667, 0.2355], ["C", 0.3333, 0.0, 0.2355], ["C", 0.1667, 0.1667, 0.2355], ["C", 0.3333, 0.5, 0.2355], ["C", 0.5, 0.8333, 0.2355], ["C", 0.5, 0.3333, 0.2355], ["C", 0.6667, 0.6667, 0.2355], ["C", 0.8333, 0.0, 0.2355], ["C", 0.6667, 0.1667, 0.2355], ["C", 0.8333, 0.5, 0.2355], ["C", 0.0, 0.8333, 0.2355], ["C", 0.0, 0.3333, 0.2355], ["H", 0.1667, 0.6667, 0.259], ["H", 0.3333, 0.0, 0.259], ["H", 0.1667, 0.1667, 0.259], ["H", 0.3333, 0.5, 0.259], ["H", 0.5, 0.8333, 0.259], ["H", 0.5, 0.3333, 0.259], ["H", 0.6667, 0.6667, 0.259], ["H", 0.8333, 0.0, 0.259], ["H", 0.6667, 0.1667, 0.259], ["H", 0.8333, 0.5, 0.259], ["H", 0.0, 0.8333, 0.259], ["H", 0.0, 0.3333, 0.259], ["O", 0.1645, 0.3517, 0.964], ["O", 0.66, 0.8236, 0.8159], ["O", 0.675, 0.3573, 0.6383], ["O", 0.1581, 0.85, 0.6393], ["Ti", 0.9671, 0.8011, 0.8782], ["O", 0.4986, 0.498, 0.6392], ["O", 0.1155, 0.7594, 0.7486], ["O", 0.8125, 0.4321, 0.8432], ["Ti", 0.502, 0.3327, 0.9369], ["Ti", 0.6424, 0.5108, 0.7589], ["Ti", 0.2875, 0.1392, 0.8893], ["O", 0.3484, 0.002, 0.8676], ["O", 0.2726, 0.244, 0.7952], ["Sn", 0.0015, 0.3369, 0.8089], ["Ti", 0.3592, 0.9908, 0.782], ["O", 0.3445, 0.8409, 0.9145], ["O", 0.8341, 0.8269, 0.6857], ["O", 0.6574, 0.8168, 0.6391], ["Ti", 0.3045, 0.8274, 0.8734], ["O", 0.3921, 0.7628, 0.8459], ["O", 0.7962, 0.5125, 0.7406], ["O", 0.6493, 0.8325, 0.9633], ["O", 0.3395, 0.3185, 0.9153], ["O", 0.054, 0.4938, 0.7367], ["Ti", 0.0355, 0.3163, 0.7292], ["O", 0.8721, 0.855, 0.9093], ["O", 0.8374, 0.2178, 0.742], ["O", 0.4716, 0.4642, 0.9635], ["O", 0.3112, 0.227, 0.8555], ["O", 0.4711, 0.967, 0.9643], ["O", 0.8454, 0.66, 0.9646], ["O", 0.1002, 0.3393, 0.7725], ["Ti", 0.8274, 0.4907, 0.9336], ["O", 0.162, 0.3512, 0.6387], ["O", 0.5029, 0.6737, 0.6851], ["O", 0.3256, 0.0296, 0.7413], ["O", 0.8539, 0.1901, 0.6383], ["O", 0.3451, 0.6545, 0.9638], ["O", 0.3837, 0.5572, 0.7919], ["Ti", 0.2949, 0.3779, 0.7715], ["O", 0.1508, 0.4339, 0.6902], ["O", 0.174, 0.0011, 0.697], ["Sn", 0.696, 0.309, 0.8096], ["Sn", 0.72, 0.1812, 0.7059], ["O", 0.6855, 0.5228, 0.681], ["O", 0.8559, 0.1792, 0.9625], ["O", 0.0854, 0.989, 0.8663], ["Ti", 0.8652, 0.5442, 0.6689], ["O", 0.4903, 0.9712, 0.6399], ["O", 0.1015, 0.5333, 0.8257], ["O", 0.1763, 0.9758, 0.9174], ["Ti", 0.3443, 0.9922, 0.9382], ["O", 0.9776, 0.4847, 0.9635], ["O", 0.8471, 0.7098, 0.8482], ["Ti", 0.9668, 0.5687, 0.7585], ["O", 0.6234, 0.9576, 0.914], ["O", 0.8421, 0.6778, 0.6388], ["O", 0.884, 0.408, 0.786], ["Ti", 0.8163, 0.0229, 0.8295], ["O", 0.3434, 0.6642, 0.6407], ["Sn", 0.3307, 0.4932, 0.6666], ["Ti", 0.977, 0.5977, 0.8341], ["O", 0.6165, 0.9805, 0.6927], ["O", 0.7835, 0.1746, 0.8176], ["O", 0.7993, 0.9946, 0.8661], ["O", 0.7094, 0.6992, 0.7664], ["O", 0.185, 0.2564, 0.7337], ["O", 0.3777, 0.346, 0.6854], ["Ti", 0.9975, 0.3341, 0.9361], ["O", 0.3609, 0.1558, 0.9647], ["O", 0.6435, 0.4572, 0.7961], ["O", 0.0989, 0.7337, 0.8634], ["O", 0.9866, 0.9885, 0.9642], ["O", 0.3779, 0.1914, 0.639], ["Ti", 0.9869, 0.328, 0.6636], ["O", 0.656, 0.4553, 0.9158], ["O", 0.9417, 0.9591, 0.8095], ["O", 0.5213, 0.1508, 0.7928], ["Sn", 0.3279, 0.1985, 0.7183], ["O", 0.0116, 0.7056, 0.6888], ["Ti", 0.4758, 0.8484, 0.6704], ["O", 0.6659, 0.3513, 0.9637], ["Sn", 0.0264, 0.8843, 0.6652], ["O", 0.8459, 0.3778, 0.6852], ["O", 0.9856, 0.4971, 0.6399], ["O", 0.1677, 0.4722, 0.9165], ["Sn", 0.996, 0.8356, 0.9421], ["O", 0.1708, 0.8489, 0.9647], ["Ti", 0.1985, 0.8489, 0.7153], ["Ti", 0.4974, 0.8033, 0.9371], ["O", 0.0064, 0.0152, 0.6385], ["O", 0.8651, 0.3678, 0.9152], ["Sn", 0.1547, 0.0967, 0.8262], ["O", 0.9467, 0.6696, 0.798], ["O", 0.4493, 0.155, 0.914], ["O", 0.4524, 0.3793, 0.7463], ["O", 0.4065, 0.8469, 0.7873], ["Sn", 0.8221, 0.0111, 0.9109], ["Ti", 0.4524, 0.7371, 0.8103], ["Ti", 0.6778, 0.6974, 0.668], ["O", 0.9976, 0.193, 0.9122], ["Sn", 0.8068, 0.7473, 0.8052], ["O", 0.0272, 0.1943, 0.832], ["Ti", 0.5231, 0.3233, 0.6642], ["Ti", 0.3187, 0.4798, 0.9339], ["O", 0.465, 0.646, 0.9166], ["O", 0.3249, 0.8156, 0.6955], ["O", 0.955, 0.6738, 0.9127], ["O", 0.2224, 0.9697, 0.8065], ["O", 0.5329, 0.2194, 0.697], ["O", 0.924, 0.1975, 0.6936]]}, "definitions": "The barrier for holes is the channel's valence edge less the insulator's, and that for electrons is the insulator's conduction edge less the channel's. By our own rule, the glass's valence edge passes over one filled level for every 20 anions, which in oxides usually puts it 0.2 to 0.7 eV under the highest, and with nitrogen can put it further. Its conduction edge passes over up to as many empty levels that are spread over fewer than ten atoms.", "run_times": ["r²SCAN and HSE06 on the channel's crystal (8 atoms): 8 s on 16 vCPUs (Intel Xeon).", "melt, quench and vibrations of the glass with PET-MAD, 6 runs (108 atoms): 1,646 to 2,138 s each on 4 vCPUs (AMD EPYC).", "r²SCAN relaxation of the glass in the DFT code, 6 runs (108 atoms): 131 to 361 s each on 16 vCPUs (AMD EPYC).", "levels of the glass in the DFT code, once with HSE06 and twice with dielectric-dependent PBE0, 6 runs (108 atoms): 408 to 1,243 s each on 16 vCPUs (AMD EPYC, Intel Xeon).", "melt and quench of the insulator on the channel with PET-MAD, 10 runs (279 atoms): 674 to 2,128 s each on 16 vCPUs (AMD EPYC, Intel Xeon).", "r²SCAN relaxation of the stack in the DFT code, 10 runs (375 atoms): 202 to 1,259 s each on 16 vCPUs (AMD EPYC, Intel Xeon)."]}